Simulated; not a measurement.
{"formula": "Y4RhIr2", "space_group": "R-3m", "property": "orbital make-up of the electronic states", "method": {"name": "r²SCAN, with Löwdin's projections of the states", "program": "our DFT code", "known_error": "In our tests on 61 crystals, our DFT code and VASP agreed within 0.05 eV on a centre and 1 point on a share nine times in ten, but another choice of orbitals often changes a share by 10 to 60% of itself, and typically moves a centre by 0.1 eV, or by 0.3 for an early metal's d and 0.7 for a metal's p."}, "notes": ["Our DFT code projects the states on free atoms' orbitals, made orthogonal by Löwdin's method, and our own script averages over energy, so counts and shares are approximate.", "A shell's centre is the mean energy of the middle 80% of its filled states, over all its element's atoms, and its marks are the means around their 10% and 90% points. Its count includes its share of the bonds, so a formally empty shell has one too.", "Energies are from the Fermi level, and states are counted down to −12 eV, or −17 for Y 4d. A shell may have gaps between its marks, so its centre is a mean and needn't be a level. Weight in a distant band can pull a mark far out, and the centre too.", "Densities of states are of both spins, and are converged to about 5%, except beside narrow peaks and in dips. Those at the Fermi level are averaged over about 0.1 eV, so beside a steep edge they take in its tail.", "The rest of the states lies in shells that aren't named, such as most elements' outer s, or in no orbital, as between the atoms. Most metals' empty p shells aren't projected on, so their neighbours' counts and shares take in part of that weight.", "The d shell of Y is wide enough to take in part of the neighbours' states, so its weight in the filled states and at the Fermi level can be too high.", "These states are calculated without spin–orbit coupling, which would split Ir 5d."], "structure": {"cell": {"a": 4.802, "c": 23.571}, "sites": [["Y", "6c", 0, 0, 0.1257], ["Y", "6c", 0, 0, 0.3763], ["Rh", "3a", 0, 0, 0], ["Ir", "6c", 0, 0, 0.2503]], "relaxed_in": "r²SCAN", "starting_structure": "a calculated one from the Alexandria database"}, "values": {"filled_shells": {"Y 4d": {"electrons_per_atom": 2.0, "centre_eV": -2.33, "lower_mark_eV": -4.0, "upper_mark_eV": -0.5}, "Rh 4d": {"electrons_per_atom": 8.4, "centre_eV": -2.27, "lower_mark_eV": -3.6, "upper_mark_eV": -1.3}, "Ir 5d": {"electrons_per_atom": 8.1, "centre_eV": -2.55, "lower_mark_eV": -3.4, "upper_mark_eV": -1.6}}, "states_at_the_fermi_level_per_eV_per_atom": 0.43, "mean_states_per_eV_per_atom_in_ranges_from_the_fermi_level": {"−1.5 to 0 eV": 0.6, "−0.3 to 0 eV": 0.4, "0 to 0.3 eV": 0.43, "0 to 1.5 eV": 0.56}, "shares_at_the_fermi_level_percent": {"Y 4d": 60, "Ir 5d": 9, "Rh 4d": 4, "the rest": 28}, "states_at_the_fermi_level_per_eV_per_atom_of_its_element": {"Y 4d": 0.45, "Rh 4d": 0.12, "Ir 5d": 0.13}}, "ground_state": {"method": "r²SCAN", "program": "our DFT code", "energy_above_hull_meV_per_atom": 0, "magnetic_order": "none"}, "notes_on_the_results": {"notes": ["Within 1.5 eV of the Fermi level the density of states, per eV and atom and averaged over about 0.1 eV, is highest (1.30) at the lower end of that range. Within 1.5 eV of the Fermi level it is lowest (0.36) at −0.30 eV."]}, "run_times": {"this_property": ["Our DFT code, r²SCAN single point with density of states (7 atoms, 9×9×9 k-mesh, 16×16×16 k-mesh for the density of states): 29 s on 16 vCPUs (AMD EPYC)."]}}